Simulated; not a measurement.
{"formula": "RbPdTl", "space_group": "P2_1/m", "property": "relaxed structure and formation energy", "method": {"name": "r²SCAN", "program": "our DFT code", "known_error": "On alloys and other crystals with few anions or none in our tests, it missed measured formation enthalpies by 0.05 eV per atom and volumes by 1.5% on average. Its competing phases and elements may have used any of our builds. Put on one zero, their energies agreed within 0.13 meV per atom in nine of ten, but about one magnetic run in fifty ended in another state."}, "notes": ["A learned potential took the relaxation's first steps, and DFT finished it. No distortion of lower symmetry was looked for, except any that an order of spins or orbitals brings, so the crystal may be unstable against one.", "The values with spin–orbit coupling rest on a further run, with no atom moved. All the others leave it out. In our tests on six compounds, our DFT code and VASP differed by 0.01 eV per atom on average in the coupling's effect on the formation energy.", "The hull is built from a list of measured and predicted phases of these elements, in the same method. Most of those were relaxed by a learned potential and then loosely by DFT, which in a few left the potential's cell as it was.", "In our tests the cohesive energies of 22 transition metals missed by 0.4 eV per atom on average, and a compound carries its elements' errors in proportion.", "Without spin–orbit coupling, which lowers free atoms of Tl, Pb, Bi and Po, the cohesive energy is too high.", "The states at the Fermi level are averaged over about 0.1 eV.", "The formation energy is relative to bcc Rb, fcc Pd (ferromagnetic in r²SCAN, unlike the real metal; the moments lower that metal by about 10 meV per Pd atom) and hcp Tl.", "Our list of phases has no other structure of this formula, so none was compared."], "structure": {"cell": {"a": 5.02, "b": 4.604, "c": 8.461, "beta": 94.18}, "sites": [["Rb", "2e", 0.2354, 0.25, 0.3278], ["Pd", "2e", 0.8267, 0.25, 0.993], ["Tl", "2e", 0.3052, 0.25, 0.8425]], "relaxed_in": "r²SCAN", "before_relaxation": {"source": "a calculated one from the Alexandria database", "space_group": "P2_1/m", "cell": {"a": 5.198, "b": 4.62, "c": 8.371, "beta": 94.79}, "sites": [["Rb", "2e", 0.2335, 0.25, 0.3315], ["Pd", "2e", 0.8338, 0.25, 0.9879], ["Tl", "2e", 0.3121, 0.25, 0.8444]]}}, "values": {"formation_energy_eV_per_atom": -0.212, "energy_above_hull_meV_per_atom": 0, "cohesive_energy_eV_per_atom": 2.52, "band_gap_eV": 0.0, "states_at_fermi_level_per_eV_per_atom": 0.28, "unenhanced_sommerfeld_coefficient_mJ_per_K2_per_mol_of_atoms": 0.66, "density_g_per_cm3": 6.75, "volume_Å3_per_atom": 32.51, "magnetic_order": "none", "formation_energy_with_spin_orbit_eV_per_atom": -0.231, "band_gap_with_spin_orbit_eV": 0.0, "states_at_fermi_level_with_spin_orbit_per_eV_per_atom": 0.31, "dimensions_of_bonding": 3, "is_polar": false, "nearest_neighbours_Å": {"Pd–Tl": 2.79, "Rb–Pd": 3.37}, "neighbours": {"Rb": "3 Pd (1 at 3.37 and 2 at 3.56 Å) and 6 Tl at 3.63 to 4.34 Å [1 more Pd at 4.25 Å]", "Pd": "4 Tl (2 at 2.79, 1 at 2.80 and 1 at 2.83 Å), 2 Pd at 2.88 Å and 3 Rb (1 at 3.37 and 2 at 3.56 Å)", "Tl": "4 Pd (2 at 2.79, 1 at 2.80 and 1 at 2.83 Å), 6 Rb at 3.63 to 4.34 Å and 2 Tl at 3.93 Å"}, "lowest_mixture_of_other_formulas": [{"formula": "Rb2Pd2Tl", "space_group": "R-3m", "share_of_atoms": 0.556, "formation_energy_eV_per_atom": -0.185, "structure_is_from": "Alexandria"}, {"formula": "Rb16PdTl22", "space_group": "R32", "share_of_atoms": 0.271, "formation_energy_eV_per_atom": -0.199, "structure_is_by_analogy": true}, {"formula": "Pd3Tl2", "space_group": "P6_3/mmc", "share_of_atoms": 0.174, "formation_energy_eV_per_atom": -0.272, "structure_is_by_analogy": true}], "energy_above_that_mixture_meV_per_atom": -8}, "notes_on_the_results": {"notes": ["No lower state came from starting with parallel spins.", "Its electrons could fill whole bands, but these overlap the next by at least 0.99 eV."]}, "run_times": {"relaxation_and_ground_state": ["The learned potential PET-MAD, first guess at the structure, which DFT may not use (6 atoms): 16 s on 4 vCPUs (AMD EPYC).", "Our DFT code, r²SCAN single point, 5 runs (6 atoms): from 9 s (150 k-points, light settings) to 27 s (486 k-points) on 4 vCPUs (Intel Xeon), summing to 85 s.", "Our DFT code, r²SCAN relaxation (6 atoms, 196 k-points, 6 steps): 12 s on 16 vCPUs (Intel Xeon).", "Our DFT code, r²SCAN single point with band energies (6 atoms, 224 k-points, bands at 327 k-points): 8 s on 16 vCPUs (Intel Xeon).", "Our DFT code, r²SCAN single point with density of states (6 atoms, 96 k-points, 768-point k-mesh for the density of states): 14 s on 16 vCPUs (Intel Xeon).", "Our DFT code, r²SCAN+SOC single point with density of states (6 atoms, 96 k-points, 768-point k-mesh for the density of states): 36 s on 16 vCPUs (Intel Xeon).", "Together these used 25 vCPU-minutes."]}}